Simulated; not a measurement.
{"formula": "Sb2Te", "space_group": "P-3m1", "property": "dilute substitutional solute", "of": {"solute": "Pt"}, "method": {"name": "r²SCAN+rVV10 supercell, relaxed in a fixed cell and corrected for its strain", "program": "dft", "known_error": "In pure non-magnetic metals, plain r²SCAN missed 22 measured heats of solution by 0.13 eV on average and up to 0.5, 32 changes of volume by 0.6 Å³ and up to 3.8, with transition metals' the worst, and 18 bindings with a vacancy by 0.07 eV and up to 0.2, and all three heats at saturation were 0.3 to 0.7 eV too high; no compound was checked."}, "notes": ["One atom of Pt took the place of one of Te or Sb in a supercell of 63 atoms that repeats every 11.4 Å, and the atoms were relaxed in the fixed cell. Each of five unlike sites was calculated.", "An element's sites are numbered in the order in which the structure lists them.", "The values leave out spin–orbit coupling."], "caution": "Some of these results are doubtful; see the notes after them.", "values": {"heat_of_solution_from_its_element_eV": null, "heat_of_solution_at_saturation_eV": null, "change_of_volume_Å3_per_solute_atom": null}, "structure": {"cell": {"a": 4.31, "c": 17.787}, "sites": [["Sb", "2c", 0, 0, 0.3489], ["Sb", "2d", "1/3", "2/3", 0.11], ["Sb", "2d", "1/3", "2/3", 0.4343], ["Te", "1a", 0, 0, 0], ["Te", "2d", "1/3", "2/3", 0.7948]], "relaxed_in": "r²SCAN+rVV10", "starting_structure": "a calculated one from the Materials Project"}, "ground_state": {"method": "r²SCAN+rVV10", "program": "dft", "energy_above_hull_meV_per_atom": 6, "magnetic_order": "none"}, "notes_on_the_results": {"notes": ["With the Pt on Te1, a check fails. It seems to shift the Fermi level of so small a supercell, which can make its energy far too high. So the numbers below are only as calculated, and none counts as a value.", "Its heat of solution on Te1 is −0.32 eV, counted from fcc Pt (space group Fm-3m), so dissolving it gives off heat. That is for the growth of the host that favours the solute most, with a chemical potential, counted from the element at 0 K, of −0.22 eV for Te, in equilibrium with elemental Sb and solid Sb₈Te₉. The heat would be −0.05 eV on Te2, 0.22 eV on Sb2, 0.39 eV on Sb3 and 0.49 eV on Sb1, in the growth that favours each. At saturation the heat on Te1 is 1.27 eV, with chemical potentials, counted from the elements at 0 K, of −1.59 eV for Pt and −0.22 eV for Te, in equilibrium with elemental Sb, solid Sb₈Te₉ and solid PtSb₂ from the Materials Project. The higher the heat at saturation, the less dissolves.", "With the Pt on Te1, relaxing moves the nearest atoms: 6 Sb by 0.44 Å inwards. The Pt stays on the site, and as nearest neighbours has 6 Sb at 2.72 Å. By the cell's stress and the host's bulk modulus, each atom of Pt would shrink the crystal by 29.4 Å³, or 92% of a mean atom's volume. For the fixed cell's strain, 0.05 eV has been taken off its energy there. For a large misfit, larger cells changed the heats by up to 0.2 eV in our three tests, and may change them by more. One Sb lies 10.2 Å away, about as far as the supercell reaches, yet its bond to one Sb, which is 9.2 Å from the defect, goes from 3.41 to 3.52 Å. So the distortion may be that of the defect and its copies together, and a lone one's may differ. The solute is set against the supercell relaxed without it, which lies 0.02 eV above the undistorted crystal. The Pt has next to no moment.", "On Te2 the Pt would change the volume by −28.7 Å³, ends 0.50 Å off the site, has next to no moment, and has 6 Sb at 2.70 to 2.91 Å. On Sb2 it would change the volume by −20.2 Å³, has a moment of 0.39 μB, and has 6 Te at 2.76 to 2.83 Å. On Sb3 it would change the volume by −27.5 Å³, has next to no moment, and has 6 Sb at 2.70 to 2.91 Å. On Sb1 it would change the volume by −27.4 Å³, has next to no moment, and has 3 Sb at 2.73 Å and 3 Te at 2.90 Å.", "No site between the atoms was calculated. Each cell was relaxed again after the Pt had been pushed 0.3 Å off its place, so that no symmetry could hold it. That gained no more than 0.02 eV. A lower form may still have been missed. Zero-point motion and the entropy of vibrations are left out.", "Only the neutral solute was calculated. The host's bands only touch or overlap slightly, so the real crystal may have a gap, and a charged solute may then cost less.", "The remaining notes are on the crystal's structure and ground state.", "The ground state's bands, in r²SCAN+rVV10, touch or overlap only slightly, and that functional can close a real gap."]}, "run_times": {"this_property": ["Choice of a supercell: 4 s on 16 vCPUs (Intel Xeon).", "r²SCAN+rVV10 single point, 3 runs (9 atoms, 168 k-points): 12 to 13 s each on 4 vCPUs (AMD EPYC), summing to 38 s.", "r²SCAN+rVV10 single point, 15 runs (63 atoms): from 50 s (9 k-points, spin-polarised) to 2.5 min (24 k-points, spin-polarised) on 16 vCPUs (AMD EPYC), summing to 18 min.", "r²SCAN+rVV10 relaxation in a fixed cell, 16 runs (63 atoms, 9 k-points): from 46 s (7 steps) to 3.4 min (spin-polarised, 6 steps) on 16 vCPUs (AMD EPYC), summing to 24 min.", "Together these used 11 vCPU-hours.", "Its runs, timed or not, include those on the perfect crystal, but not any shared ones behind its elements' energies and its competing phases."]}}